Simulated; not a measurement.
{"material": "amorphous SiO₂/largely crystalline HfO₂ with an oxide layer of 75% Al and 25% Sr", "family": "dipole layers between amorphous silica and largely crystalline hafnia", "design": {"dopant": "Al", "codopant": "Sr", "share": 25}, "added_cations_1e14_per_cm2": {"Al": 5.44, "Sr": 1.81}, "method": "Learned potentials made this structure. NEP89 quenched the two films, and PET-MAD relaxed them, and then, with every mass set to 25 u, melted the middle of the stack at 5000 K, held it at 3200 K for 4.5 ps, cooled it to 1400 K in 9 ps and then to 100 K, and relaxed it. r²SCAN at 500 eV (PAW, Γ point, dipole correction) then relaxed it for up to 12 steps, towards 0.12 eV/Å. Atoms tagged 0 stayed where the potentials put them, and those tagged 2 moved as one body. The undoped stacks' and crystalline oxides' values were calculated beforehand in the DFT code, with the same PAW files. A threshold shift is the vacuum step of a blank, which is the same stack with a layer of HfO₂, less this stack's.", "check_against_measurements": "This method missed its check: for six elements, differences between mean shifts were 0.32 V off, where 0.25 was allowed and predicting no change gives 0.44. That supports a large change's direction, and not its size. The other quantities are unchecked. Measured with Al alone, in other stacks: +40 mV for each 10¹⁴/cm² (Suarez-Segovia et al., IEEE Electron Device Letters), and +0.12 V for 0.56 nm of its oxide (Zheng et al., IEEE Transactions on Electron Devices, 2022). Measured with Sr alone, in other stacks: the most negative of five caps of unknown dose (Kirsch et al., Applied Physics Letters, 2008), whose shifts were 0.25 to 0.6 V in size (Sivasubramani et al., VLSI Symposium 2007).", "limits": "There is no silicon channel, gate metal or fixed charge, and the layer was put at the interface by hand. The potentials have no explicit long-range electrostatics. PET-MAD's energies favour large dipoles more than r²SCAN's do, so it probably exaggerates differences between layers. The slab's free faces can set its gap. The melt's height is fixed by an assumed volume for each oxide, which the added thickness mostly repeats.", "note": "This is one small glass. Its step scatters from glass to glass by 0.6 to 1.2 V, depending on the layer, so only the mean of many is a prediction. A state's shares are as the DFT code divides it among the atoms, and another division would give other shares.", "zero_of_the_shifts": "The blank only adds HfO₂ to HfO₂, which should shift nothing, yet its vacuum step lies 0.26 ± 0.05 V from that of the stack with no layer, for an unknown cause. So the zero of these shifts is unsure by about that much, and those from the blank were mostly more negative than the measured ones. This layer's mean shift is negative from the blank and positive from the stack with no layer, so the calculation doesn't show which way it moves a threshold.", "threshold_shift_of_all_cells_V": {"mean": -0.218, "standard_error": 0.081, "cells": 128, "mean_from_the_stack_with_no_layer": 0.046}, "r2SCAN": {"vacuum_step_hafnia_less_silica_eV": 0.176, "slab_gap_eV": 4.092, "highest_filled_state_shares": {"O": 0.96, "Si": 0.0, "Hf": 0.04, "Sr": 0.0, "Al": 0.0}, "lowest_empty_state_shares": {"O": 0.71, "Si": 0.24, "Hf": 0.0, "Sr": 0.04, "Al": 0.0}, "threshold_shift_V": -0.924, "largest_force_left_eV_per_angstrom": 0.078, "dopants": {"Al": {"effective_coordination_number": 4.24, "oxygen_bond_angstrom": 1.807, "share_of_its_oxygens_on_Si": 0.32, "share_of_its_oxygens_on_Hf": 0.73}, "Sr": {"effective_coordination_number": 4.44, "oxygen_bond_angstrom": 2.505, "share_of_its_oxygens_on_Si": 0.67, "share_of_its_oxygens_on_Hf": 0.33}}, "Si_O_Si_bridges": 43, "oxygens_on_one_Si": 10, "O_O_bonds": 0}, "structure_from_the_learned_potentials": {"cell_angstrom": [10.5, 10.5, 28.0], "elements": "O Si Si O Si Si O O O O O O O O Si Si O Si O O Si O Si O O O O O O O O O Si Si Si Si O Si O O O O O O O O O Si Si Si O O Si O Si Si Si O O Si O Si O O O O O O O O Si O O O O Hf O Hf Hf O O Hf O O Hf O O O O O O O O O Hf O O O O Hf Hf O Hf Hf Hf O O Hf O Hf O O Hf Hf Hf O Hf O Hf Hf O Hf O O O O O O O O O O O O Hf O O Hf O O Hf Hf O O Sr O Al Al O O Al Al O O O O Al O Al O Sr O O", "tags": "0011110101001001111010101000011110000011100111111000010001011110000010012121122121112112222211121212122112222122222112121111111221211112222112121111111111111111111", "positions_angstrom": [[3.792, 8.636, 7.407], [7.759, 6.128, 5.674], [8.638, 0.935, 8.351], [7.322, 7.183, 12.935], [10.142, 8.934, 8.489], [4.629, 9.902, 10.519], [2.529, 9.743, 5.478], [2.42, 6.549, 11.464], [0.84, 8.974, 7.281], [9.674, 7.366, 8.646], [9.82, 1.981, 7.809], [0.315, 0.647, 5.789], [0.316, 9.354, 9.833], [5.934, 2.507, 5.383], [5.158, 8.145, 8.148], [3.4, 0.077, 13.021], [9.737, 3.555, 13.791], [3.168, 1.139, 8.821], [3.086, 1.447, 12.251], [5.305, 6.587, 7.766], [9.762, 2.642, 12.482], [7.894, 6.068, 7.285], [3.611, 5.489, 11.255], [7.062, 10.428, 5.338], [6.542, 3.15, 9.613], [6.581, 5.103, 5.226], [7.075, 1.338, 7.535], [5.059, 8.904, 5.1], [7.426, 7.683, 5.265], [5.066, 8.514, 9.723], [4.86, 6.047, 12.132], [5.578, 0.673, 10.385], [7.736, 4.001, 10.437], [0.003, 4.905, 5.812], [1.467, 10.311, 6.562], [2.9, 5.617, 5.607], [6.392, 8.9, 7.405], [5.436, 4.038, 5.691], [3.1, 4.008, 11.729], [3.982, 5.344, 9.611], [7.825, 1.039, 9.69], [0.161, 3.307, 5.659], [8.515, 2.015, 5.486], [7.02, 5.044, 11.388], [4.289, 9.597, 12.054], [8.76, 3.107, 11.291], [2.614, 2.301, 9.81], [8.359, 0.3, 13.935], [6.212, 1.591, 9.167], [7.073, 1.446, 5.917], [10.377, 5.223, 7.411], [4.625, 1.343, 8.115], [3.629, 8.592, 5.771], [8.685, 4.88, 9.421], [6.535, 8.962, 5.766], [9.963, 1.967, 6.189], [4.356, 5.309, 8.03], [0.777, 2.621, 11.82], [9.2, 5.596, 5.091], [2.339, 2.613, 11.404], [3.226, 10.258, 9.745], [6.422, 5.865, 12.664], [8.992, 9.935, 7.887], [1.372, 5.433, 5.139], [4.016, 4.548, 5.02], [2.956, 5.472, 7.232], [5.168, 4.098, 7.306], [2.117, 0.875, 7.636], [9.262, 1.134, 12.888], [3.246, 7.139, 5.199], [9.157, 5.873, 8.264], [4.139, 0.462, 14.463], [4.252, 7.416, 22.98], [2.146, 9.763, 13.604], [0.754, 10.23, 22.936], [5.961, 10.153, 18.755], [4.253, 9.141, 19.433], [0.754, 3.61, 21.446], [4.254, 8.862, 21.458], [8.066, 4.228, 16.298], [6.006, 5.025, 20.964], [2.591, 4.995, 18.834], [9.852, 6.675, 17.938], [4.464, 1.11, 19.023], [4.253, 3.609, 21.448], [0.97, 1.146, 18.831], [2.65, 9.107, 17.516], [6.006, 10.275, 20.974], [0.753, 4.975, 22.921], [7.751, 10.229, 22.935], [7.756, 4.976, 22.921], [2.504, 5.024, 20.965], [7.77, 3.727, 19.25], [9.509, 9.472, 17.363], [2.737, 10.498, 18.942], [7.751, 2.172, 22.976], [7.784, 7.628, 15.812], [7.751, 7.416, 22.979], [0.82, 0.776, 15.82], [6.002, 6.271, 22.551], [7.966, 7.796, 17.69], [4.251, 2.17, 22.979], [0.754, 8.863, 21.461], [1.012, 2.359, 17.145], [7.522, 2.08, 16.986], [2.504, 2.495, 21.163], [9.504, 7.749, 21.169], [7.753, 8.862, 21.46], [9.502, 10.275, 20.979], [5.944, 4.872, 18.762], [6.002, 7.748, 21.168], [2.503, 10.276, 20.976], [9.503, 6.27, 22.551], [9.502, 1.028, 22.56], [2.503, 6.271, 22.551], [0.752, 9.098, 19.335], [9.338, 4.674, 18.334], [0.753, 2.172, 22.975], [9.502, 0.299, 18.948], [6.003, 1.024, 22.558], [7.543, 6.055, 18.513], [0.838, 7.994, 17.648], [0.081, 4.164, 16.532], [2.73, 3.552, 17.409], [0.685, 4.114, 19.173], [5.777, 3.187, 17.537], [7.58, 1.001, 18.749], [9.502, 2.496, 21.165], [4.257, 10.228, 22.932], [0.811, 8.722, 15.735], [4.254, 4.975, 22.921], [5.924, 8.395, 17.612], [2.212, 6.516, 17.541], [4.339, 6.191, 18.885], [4.349, 7.262, 17.067], [9.504, 5.024, 20.963], [6.001, 2.496, 21.164], [7.752, 3.611, 21.446], [2.504, 7.75, 21.168], [4.18, 3.712, 19.371], [2.586, 10.0, 15.676], [2.503, 1.026, 22.558], [7.811, 9.107, 19.328], [0.753, 7.416, 22.98], [2.135, 7.94, 9.585], [3.562, 8.119, 15.42], [8.46, 7.507, 14.235], [10.002, 10.032, 15.701], [6.787, 0.21, 13.742], [6.407, 5.014, 14.01], [5.782, 0.916, 14.992], [6.332, 4.364, 15.586], [8.645, 0.843, 15.492], [3.01, 1.149, 17.032], [5.42, 5.581, 16.616], [9.136, 9.314, 14.162], [4.146, 2.473, 17.915], [9.504, 2.123, 17.74], [9.54, 4.642, 15.135], [9.759, 6.288, 14.462], [1.673, 7.278, 13.796], [6.311, 2.579, 15.208], [6.083, 0.508, 16.727]]}, "structure_after_r2SCAN": {"cell_angstrom": [10.5, 10.5, 28.0], "elements": "O Si Si O Si Si O O O O O O O O Si Si O Si O O Si O Si O O O O O O O O O Si Si Si Si O Si O O O O O O O O O Si Si Si O O Si O Si Si Si O O Si O Si O O O O O O O O Si O O O O Hf O Hf Hf O O Hf O O Hf O O O O O O O O O Hf O O O O Hf Hf O Hf Hf Hf O O Hf O Hf O O Hf Hf Hf O Hf O Hf Hf O Hf O O O O O O O O O O O O Hf O O Hf O O Hf Hf O O Sr O Al Al O O Al Al O O O O Al O Al O Sr O O", "tags": "0011110101001001111010101000011110000011100111111000010001011110000010012121122121112112222211121212122112222122222112121111111221211112222112121111111111111111111", "positions_angstrom": [[3.792, 8.636, 7.407], [7.759, 6.128, 5.674], [8.642, 0.924, 8.351], [7.167, 7.074, 12.777], [10.126, 8.941, 8.467], [4.636, 9.873, 10.487], [2.529, 9.743, 5.478], [2.282, 6.429, 11.333], [0.84, 8.974, 7.281], [9.678, 7.37, 8.642], [9.82, 1.981, 7.809], [0.315, 0.647, 5.789], [0.282, 9.41, 9.801], [5.934, 2.507, 5.383], [5.158, 8.145, 8.148], [3.265, -0.066, 12.894], [9.649, 3.299, 13.709], [3.172, 1.124, 8.807], [2.978, 1.326, 12.15], [5.305, 6.587, 7.766], [9.645, 2.46, 12.362], [7.894, 6.068, 7.285], [3.49, 5.382, 11.202], [7.062, 10.428, 5.338], [6.526, 3.12, 9.511], [6.581, 5.103, 5.226], [7.075, 1.338, 7.535], [5.059, 8.904, 5.1], [7.426, 7.683, 5.265], [5.095, 8.492, 9.714], [4.693, 5.946, 12.12], [5.562, 0.657, 10.37], [7.674, 3.98, 10.363], [0.003, 4.905, 5.812], [1.467, 10.311, 6.562], [2.9, 5.617, 5.607], [6.392, 8.9, 7.405], [5.436, 4.038, 5.691], [2.955, 3.918, 11.705], [3.969, 5.258, 9.596], [7.809, 0.991, 9.676], [0.161, 3.307, 5.659], [8.515, 2.015, 5.486], [6.842, 5.005, 11.226], [4.227, 9.49, 11.973], [8.662, 3.076, 11.228], [2.572, 2.278, 9.757], [8.208, 0.086, 13.698], [6.196, 1.559, 9.139], [7.073, 1.446, 5.917], [10.377, 5.223, 7.411], [4.625, 1.343, 8.115], [3.629, 8.592, 5.771], [8.676, 4.875, 9.407], [6.535, 8.962, 5.766], [9.963, 1.967, 6.189], [4.356, 5.309, 8.03], [0.656, 2.46, 11.684], [9.2, 5.596, 5.091], [2.228, 2.513, 11.343], [3.244, 10.23, 9.692], [6.278, 5.752, 12.558], [8.985, 9.936, 7.837], [1.372, 5.433, 5.139], [4.016, 4.548, 5.02], [2.956, 5.472, 7.232], [5.168, 4.098, 7.306], [2.117, 0.875, 7.636], [9.101, 0.945, 12.651], [3.246, 7.139, 5.199], [9.157, 5.873, 8.264], [3.992, 0.277, 14.328], [4.081, 7.103, 22.718], [2.007, 9.578, 13.384], [0.584, 9.918, 22.674], [5.809, 9.895, 18.508], [4.081, 8.851, 19.151], [0.583, 3.298, 21.184], [4.084, 8.549, 21.196], [7.908, 4.007, 16.118], [5.835, 4.713, 20.702], [2.422, 4.728, 18.58], [9.684, 6.408, 17.714], [4.315, 0.851, 18.771], [4.082, 3.297, 21.186], [0.81, 0.863, 18.592], [2.437, 8.875, 17.286], [5.835, 9.963, 20.712], [0.582, 4.663, 22.658], [7.581, 9.917, 22.673], [7.585, 4.664, 22.659], [2.333, 4.712, 20.703], [7.587, 3.422, 18.97], [9.352, 9.216, 17.116], [2.591, 10.252, 18.715], [7.58, 1.859, 22.714], [7.677, 7.418, 15.6], [7.58, 7.104, 22.717], [0.655, 0.538, 15.6], [5.832, 5.959, 22.288], [7.803, 7.523, 17.481], [4.081, 1.857, 22.717], [0.583, 8.551, 21.199], [0.838, 2.119, 16.936], [7.387, 1.848, 16.795], [2.334, 2.183, 20.901], [9.333, 7.436, 20.907], [7.583, 8.55, 21.197], [9.332, 9.963, 20.717], [5.774, 4.614, 18.521], [5.832, 7.436, 20.906], [2.332, 9.964, 20.714], [9.332, 5.958, 22.289], [9.331, 0.716, 22.298], [2.332, 5.959, 22.288], [0.55, 8.799, 19.089], [9.178, 4.436, 18.17], [0.583, 1.86, 22.713], [9.348, 0.019, 18.714], [5.832, 0.712, 22.295], [7.378, 5.8, 18.343], [0.65, 7.741, 17.395], [-0.081, 3.946, 16.369], [2.573, 3.306, 17.145], [0.538, 3.798, 18.943], [5.596, 2.96, 17.247], [7.425, 0.731, 18.522], [9.332, 2.184, 20.903], [4.087, 9.915, 22.67], [0.641, 8.486, 15.481], [4.084, 4.663, 22.659], [5.778, 8.143, 17.369], [2.038, 6.276, 17.319], [4.165, 5.917, 18.661], [4.173, 7.031, 16.882], [9.333, 4.712, 20.701], [5.831, 2.184, 20.902], [7.581, 3.298, 21.184], [2.333, 7.438, 20.906], [4.012, 3.433, 19.107], [2.416, 9.776, 15.477], [2.332, 0.714, 22.296], [7.656, 8.836, 19.078], [0.583, 7.104, 22.718], [2.104, 7.97, 9.608], [3.395, 7.88, 15.216], [8.35, 7.32, 14.039], [9.838, 9.806, 15.472], [6.636, -0.008, 13.496], [6.337, 4.825, 13.846], [5.668, 0.692, 14.784], [6.183, 4.116, 15.402], [8.485, 0.611, 15.255], [2.847, 0.908, 16.811], [5.262, 5.368, 16.392], [9.002, 9.11, 13.914], [3.983, 2.217, 17.656], [9.35, 1.844, 17.504], [9.378, 4.436, 14.992], [9.606, 6.055, 14.251], [1.538, 7.039, 13.668], [6.202, 2.35, 14.956], [5.938, 0.276, 16.504]]}, "run_times": ["melt and quench of 2 cells with the learned potential PET-MAD, 64 runs (163 atoms): 3,071 to 5,896 s each on 4 vCPUs (AMD EPYC, Intel Xeon).", "r²SCAN relaxation, 128 runs (163 atoms): 116 to 960 s each on 16 vCPUs (AMD EPYC, Intel Xeon).", "HSE06 single point, 4 runs (163 atoms): 497 to 855 s each on 16 vCPUs (AMD EPYC, Intel Xeon)."]}